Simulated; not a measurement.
{"material": "amorphous SiO₂/largely crystalline HfO₂ with an oxide layer of 75% Na and 25% Tb", "family": "dipole layers between amorphous silica and largely crystalline hafnia", "design": {"dopant": "Na", "codopant": "Tb", "share": 25}, "added_cations_1e14_per_cm2": {"Na": 5.44, "Tb": 1.81}, "method": "Learned potentials made this structure. NEP89 quenched the two films, and PET-MAD relaxed them, and then, with every mass set to 25 u, melted the middle of the stack at 5000 K, held it at 3200 K for 4.5 ps, cooled it to 1400 K in 9 ps and then to 100 K, and relaxed it. r²SCAN in our DFT code at 500 eV (PAW, Γ point, dipole correction) then relaxed it for up to 12 steps, towards 0.12 eV/Å. Atoms tagged 0 stayed where the potentials put them, and those tagged 2 moved as one body. The undoped stacks' and crystalline oxides' values were calculated beforehand in our DFT code, with the same PAW files. A threshold shift is the vacuum step of a blank, which is the same stack with a layer of HfO₂, less this stack's. The learned potential is poor for open 4f shells, so it melted Y in place of Tb, and only the DFT relaxation tells the two apart. There Tb is trivalent, with its 4f electrons held in the core, so their levels are left out of the gap.", "check_against_measurements": "This method missed its check: for six elements, differences between mean shifts were 0.32 V off, where 0.25 was allowed and predicting no change gives 0.44. That supports a large change's direction, and not its size. The other quantities are unchecked. No measured shift was compared for Na. No measured shift was compared for Tb.", "limits": "There is no silicon channel, gate metal or fixed charge, and the layer was put at the interface by hand. The potentials have no explicit long-range electrostatics. PET-MAD's energies favour large dipoles more than r²SCAN's do, so it probably exaggerates differences between layers. The slab's free faces can set its gap. The melt's height is fixed by an assumed volume for each oxide, which the added thickness mostly repeats.", "note": "This is one small glass. Its step scatters from glass to glass by 0.6 to 1.2 V, depending on the layer, so only the mean of many is a prediction. A state's shares are as our DFT code divides it among the atoms, and another division would give other shares.", "caution": "Some of these results are doubtful; see the notes after them.", "zero_of_the_shifts": "The blank only adds HfO₂ to HfO₂, which should shift nothing, yet its vacuum step lies 0.26 ± 0.05 V from that of the stack with no layer, for an unknown cause. So the zero of these shifts is unsure by about that much, and those from the blank were mostly more negative than the measured ones.", "threshold_shift_of_all_cells_V": {"mean": -1.317, "standard_error": 0.083, "cells": 126, "mean_from_the_stack_with_no_layer": -1.059}, "r2SCAN": {"vacuum_step_hafnia_less_silica_eV": -0.289, "slab_gap_eV": 3.999, "highest_filled_state_shares": {"O": 0.94, "Si": 0.06, "Hf": 0.0, "Na": 0.0, "Tb": 0.0}, "lowest_empty_state_shares": {"O": 0.59, "Si": 0.11, "Hf": 0.14, "Na": 0.13, "Tb": 0.03}, "threshold_shift_V": -1.337, "largest_force_left_eV_per_angstrom": 0.042, "dopants": {"Na": {"effective_coordination_number": 4.08, "oxygen_bond_angstrom": 2.418, "share_of_its_oxygens_on_Si": 0.72, "share_of_its_oxygens_on_Hf": 0.44}, "Tb": {"effective_coordination_number": 5.16, "oxygen_bond_angstrom": 2.227, "share_of_its_oxygens_on_Si": 0.45, "share_of_its_oxygens_on_Hf": 0.55}}, "Si_O_Si_bridges": 42, "oxygens_on_one_Si": 12, "O_O_bonds": 0}, "structure_from_the_learned_potentials": {"cell_angstrom": [10.5, 10.5, 29.0], "elements": "O Si O O O O O O O O O O O Si Si Si O O Si Si O O O O Si Si O Si Si O Si O Si O O O O Si O Si Si O O O Si O O O O O Si O O O O O O O Si O Si O Si O O Si Si Si Si O O O O Hf O O O Hf O O O Hf O O Hf O O Hf Hf O O Hf O O O O Hf O O O O Hf Hf O Hf O Hf Hf O Hf O O O Hf O O Hf O O Hf O O O Hf Hf O Hf O O O O Hf Hf O O Hf O O O O O Hf O O Na Na O O O Na O O Na Tb O Tb Na Na", "tags": "10011000111011110011001000001110011011000111110101101001111000011100110012112122211122112221111112212122222121121222112122112111221221122111222111111111111111", "positions_angstrom": [[8.243, 9.952, 15.567], [8.002, 7.991, 6.325], [7.133, 3.147, 7.696], [7.96, 6.53, 9.734], [0.963, 5.185, 10.664], [8.863, 3.274, 5.788], [6.727, 7.056, 5.938], [1.797, 2.548, 8.775], [10.468, 7.06, 12.461], [0.328, 2.135, 13.401], [3.51, 4.396, 10.82], [3.029, 1.208, 6.861], [9.707, 8.61, 17.218], [4.828, 0.65, 13.722], [9.822, 2.771, 12.313], [3.183, 6.226, 13.603], [7.755, 9.486, 5.663], [6.931, 1.698, 5.439], [4.909, 4.78, 11.593], [2.827, 8.323, 11.648], [6.109, 5.636, 8.071], [7.339, 0.576, 7.8], [4.031, 9.204, 11.083], [2.779, 5.827, 8.677], [5.842, 5.8, 6.484], [6.678, 1.872, 8.566], [9.803, 2.257, 8.244], [6.895, 0.259, 6.241], [5.063, 9.309, 9.778], [1.9, 5.29, 13.128], [0.481, 5.621, 12.258], [10.271, 7.116, 8.456], [10.006, 3.238, 6.925], [0.406, 9.937, 15.313], [5.907, 1.102, 12.515], [5.298, 10.439, 6.243], [5.965, 5.435, 10.621], [6.695, 2.29, 11.749], [10.113, 4.796, 7.371], [2.876, 5.554, 7.077], [8.895, 7.682, 9.115], [6.966, 2.295, 10.129], [10.396, 2.57, 10.761], [6.326, 10.128, 10.167], [9.668, 9.987, 16.351], [1.458, 9.209, 11.463], [8.03, 8.326, 7.91], [5.669, 3.492, 12.163], [1.516, 6.285, 6.492], [9.865, 10.452, 12.083], [0.008, 9.738, 10.821], [4.183, 9.732, 8.409], [8.211, 2.423, 12.371], [0.881, 2.665, 6.276], [4.234, 6.1, 6.353], [9.414, 8.728, 10.206], [2.912, 7.831, 13.233], [2.825, 6.949, 10.853], [2.476, 5.533, 10.212], [3.01, 3.944, 6.884], [10.464, 6.344, 7.032], [6.355, 4.455, 5.669], [4.367, 0.51, 7.446], [9.895, 4.397, 12.507], [0.485, 0.279, 9.63], [6.33, 6.427, 9.441], [2.219, 2.569, 7.195], [7.271, 3.165, 6.083], [0.409, 1.87, 9.39], [5.463, 7.739, 9.451], [9.401, 7.14, 6.026], [5.075, 1.674, 8.349], [7.288, 7.45, 19.885], [9.18, 10.044, 23.133], [2.095, 8.626, 18.701], [8.138, 9.958, 19.144], [5.679, 8.581, 21.74], [9.364, 4.997, 19.459], [2.18, 0.804, 21.553], [2.18, 3.329, 21.741], [7.43, 0.838, 23.509], [9.254, 8.28, 19.149], [3.6, 4.924, 19.07], [0.951, 4.788, 19.207], [7.429, 7.462, 22.029], [3.928, 6.089, 23.501], [3.544, 5.861, 15.104], [3.722, 1.358, 16.862], [2.18, 10.046, 23.134], [3.931, 8.897, 23.561], [9.178, 0.798, 21.55], [5.852, 6.028, 19.385], [3.414, 9.92, 16.479], [7.3, 4.628, 19.646], [3.273, 0.675, 13.271], [8.991, 6.383, 18.227], [2.047, 10.473, 19.582], [3.93, 0.838, 23.504], [2.18, 8.579, 21.742], [5.471, 1.513, 17.799], [5.68, 6.055, 21.548], [2.168, 6.554, 19.36], [3.93, 2.214, 22.034], [9.18, 3.324, 21.745], [5.68, 4.798, 23.13], [7.427, 3.648, 23.559], [3.928, 7.465, 22.031], [2.305, 3.199, 19.064], [7.429, 8.896, 23.556], [3.991, 5.214, 16.965], [2.08, 1.285, 18.064], [0.431, 3.645, 23.559], [5.802, 4.507, 17.557], [5.681, 10.047, 23.133], [9.181, 8.576, 21.741], [0.427, 6.086, 23.509], [9.398, 1.106, 19.26], [4.07, 7.299, 19.909], [9.183, 6.048, 21.548], [4.028, 8.564, 17.845], [2.174, 6.053, 21.551], [3.93, 3.648, 23.559], [0.604, 2.1, 19.952], [6.53, 0.344, 16.033], [0.429, 7.459, 22.035], [2.71, 6.727, 17.399], [7.03, 3.05, 18.11], [0.097, 9.945, 19.653], [0.43, 8.895, 23.561], [7.429, 6.089, 23.501], [4.843, 1.613, 15.106], [2.179, 4.797, 23.132], [7.428, 2.211, 22.035], [0.303, 7.215, 19.996], [3.702, 2.199, 19.985], [0.43, 2.21, 22.033], [5.68, 3.331, 21.739], [9.787, 0.791, 17.304], [5.974, 9.476, 17.401], [7.435, 1.87, 19.797], [5.682, 0.805, 21.552], [9.18, 4.796, 23.133], [0.428, 0.836, 23.505], [4.036, 9.982, 19.311], [1.322, 8.124, 16.327], [9.257, 4.567, 9.846], [5.297, 6.905, 17.6], [7.492, 2.121, 16.39], [3.041, 3.366, 17.023], [2.599, 2.997, 12.905], [9.11, 3.283, 18.344], [4.515, 5.764, 12.786], [9.675, 2.659, 16.06], [6.09, 0.047, 19.486], [5.707, 9.94, 14.354], [1.104, 0.055, 13.458], [7.378, 7.684, 16.67], [7.484, 9.798, 12.119]]}, "structure_after_r2SCAN": {"cell_angstrom": [10.5, 10.5, 29.0], "elements": "O Si O O O O O O O O O O O Si Si Si O O Si Si O O O O Si Si O Si Si O Si O Si O O O O Si O Si Si O O O Si O O O O O Si O O O O O O O Si O Si O Si O O Si Si Si Si O O O O Hf O O O Hf O O O Hf O O Hf O O Hf Hf O O Hf O O O O Hf O O O O Hf Hf O Hf O Hf Hf O Hf O O O Hf O O Hf O O Hf O O O Hf Hf O Hf O O O O Hf Hf O O Hf O O O O O Hf O O Na Na O O O Na O O Na Tb O Tb Na Na", "tags": "10011000111011110011001000001110011011000111110101101001111000011100110012112122211122112221111112212122222121121222112122112111221221122111222111111111111111", "positions_angstrom": [[8.042, 10.18, 15.508], [8.002, 7.991, 6.325], [7.133, 3.147, 7.696], [7.954, 6.532, 9.728], [0.933, 5.242, 10.63], [8.863, 3.274, 5.788], [6.727, 7.056, 5.938], [1.797, 2.548, 8.775], [10.355, 7.11, 12.377], [0.294, 2.198, 13.38], [3.475, 4.444, 10.848], [3.029, 1.208, 6.861], [9.442, 8.801, 17.188], [4.703, 0.762, 13.695], [9.791, 2.822, 12.293], [3.114, 6.319, 13.584], [7.755, 9.486, 5.663], [6.931, 1.698, 5.439], [4.874, 4.84, 11.614], [2.802, 8.39, 11.614], [6.109, 5.636, 8.071], [7.339, 0.576, 7.8], [4.028, 9.244, 11.06], [2.779, 5.827, 8.677], [5.842, 5.8, 6.484], [6.678, 1.872, 8.566], [9.803, 2.257, 8.244], [6.895, 0.259, 6.241], [5.073, 9.339, 9.777], [1.833, 5.394, 13.086], [0.42, 5.689, 12.209], [10.271, 7.116, 8.456], [10.006, 3.238, 6.925], [0.204, 10.069, 15.306], [5.84, 1.182, 12.514], [5.298, 10.439, 6.243], [5.908, 5.516, 10.632], [6.662, 2.34, 11.743], [10.113, 4.796, 7.371], [2.876, 5.554, 7.077], [8.895, 7.682, 9.115], [6.946, 2.33, 10.12], [10.383, 2.605, 10.748], [6.326, 10.174, 10.169], [9.449, 10.178, 16.319], [1.43, 9.257, 11.433], [8.03, 8.326, 7.91], [5.681, 3.576, 12.161], [1.516, 6.285, 6.492], [9.822, 10.492, 12.055], [-0.024, 9.768, 10.807], [4.183, 9.732, 8.409], [8.187, 2.465, 12.351], [0.881, 2.665, 6.276], [4.234, 6.1, 6.353], [9.394, 8.759, 10.175], [2.876, 7.916, 13.195], [2.798, 7.015, 10.816], [2.457, 5.579, 10.216], [3.01, 3.944, 6.884], [10.464, 6.344, 7.032], [6.355, 4.455, 5.669], [4.367, 0.51, 7.446], [9.852, 4.45, 12.452], [0.468, 0.301, 9.617], [6.323, 6.453, 9.432], [2.219, 2.569, 7.195], [7.271, 3.165, 6.083], [0.405, 1.889, 9.394], [5.49, 7.785, 9.419], [9.401, 7.14, 6.026], [5.075, 1.674, 8.349], [7.033, 7.671, 19.86], [8.931, 10.242, 23.1], [1.831, 8.804, 18.641], [7.909, 10.167, 19.068], [5.431, 8.778, 21.707], [9.122, 5.202, 19.444], [1.931, 1.001, 21.52], [1.932, 3.527, 21.709], [7.182, 1.035, 23.476], [9.0, 8.48, 19.117], [3.329, 5.11, 19.04], [0.702, 4.984, 19.147], [7.18, 7.66, 21.997], [3.679, 6.286, 23.468], [3.423, 5.981, 15.09], [3.502, 1.524, 16.869], [1.932, 10.244, 23.102], [3.682, 9.094, 23.528], [8.929, 0.996, 21.517], [5.627, 6.225, 19.369], [3.19, 10.107, 16.411], [7.068, 4.825, 19.647], [3.179, 0.777, 13.16], [8.719, 6.566, 18.195], [1.792, 10.646, 19.56], [3.681, 1.036, 23.472], [1.931, 8.776, 21.71], [5.257, 1.673, 17.782], [5.432, 6.252, 21.515], [1.918, 6.746, 19.323], [3.681, 2.411, 22.001], [8.931, 3.522, 21.712], [5.431, 4.995, 23.097], [7.178, 3.846, 23.527], [3.68, 7.662, 21.999], [2.052, 3.379, 19.029], [7.18, 9.094, 23.524], [3.777, 5.378, 16.975], [1.85, 1.452, 18.033], [0.182, 3.843, 23.527], [5.58, 4.685, 17.558], [5.432, 10.245, 23.1], [8.933, 8.773, 21.709], [0.178, 6.284, 23.477], [9.156, 1.305, 19.224], [3.818, 7.489, 19.873], [8.934, 6.245, 21.516], [3.778, 8.738, 17.785], [1.925, 6.25, 21.518], [3.682, 3.845, 23.526], [0.369, 2.288, 19.917], [6.315, 0.513, 16.035], [0.181, 7.656, 22.002], [2.493, 6.91, 17.352], [6.797, 3.233, 18.108], [-0.152, 10.133, 19.627], [0.182, 9.093, 23.528], [7.18, 6.287, 23.468], [4.651, 1.747, 15.063], [1.931, 4.994, 23.1], [7.18, 2.408, 22.002], [0.046, 7.399, 19.959], [3.46, 2.399, 19.942], [0.182, 2.408, 22.001], [5.431, 3.528, 21.706], [9.594, 0.978, 17.271], [5.748, 9.63, 17.369], [7.189, 2.058, 19.784], [5.434, 1.002, 21.52], [8.931, 4.993, 23.1], [0.179, 1.033, 23.472], [3.768, 10.17, 19.237], [1.029, 8.266, 16.385], [9.222, 4.564, 9.864], [5.06, 7.075, 17.582], [7.269, 2.294, 16.399], [2.827, 3.524, 16.986], [2.515, 3.086, 12.966], [8.873, 3.473, 18.334], [4.46, 5.824, 12.802], [9.426, 2.88, 16.106], [5.846, 0.209, 19.476], [5.531, 10.042, 14.355], [1.035, 0.111, 13.471], [7.14, 7.82, 16.628], [7.425, 9.851, 12.222]]}, "notes_on_the_results": {"known_limit": "Where our DFT code holds a lanthanide's 4f shell in the core, it uses pslibrary's PAW files with an added f projector. That projector was set by agreement with VASP, so a repeat in VASP isn't wholly independent. "}, "run_times": ["melt and quench of 2 cells with the learned potential PET-MAD, 64 runs (158 atoms): 2,491 to 6,196 s each on 4 vCPUs (AMD EPYC, Intel Xeon).", "r²SCAN relaxation in our DFT code, 127 runs (158 atoms): 100 to 1,220 s each on 16 vCPUs (AMD EPYC, Intel Xeon).", "HSE06 single point in our DFT code, 4 runs (158 atoms): 748 to 918 s each on 16 vCPUs (Intel Xeon)."]}